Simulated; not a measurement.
{"formula": "HfTa3N6", "space_group": "P2_1/m", "property": "orbital make-up of the electronic states", "method": {"name": "r²SCAN, with Löwdin's projections of the states", "program": "our DFT code", "known_error": "In our tests on 61 crystals, our DFT code and VASP agreed within 0.05 eV on a centre and 1 point on a share nine times in ten, but another choice of orbitals often changes a share by 10 to 60% of itself, and typically moves a centre by 0.1 eV, or by 0.3 for an early metal's d and 0.7 for a metal's p."}, "notes": ["Our DFT code projects the states on free atoms' orbitals, made orthogonal by Löwdin's method, and our own script averages over energy, so counts and shares are approximate.", "A shell's centre is the mean energy of the middle 80% of its filled states, over all its element's atoms, and its marks are the means around their 10% and 90% points. Its count includes its share of the bonds, so a formally empty shell has one too.", "What a shell has below the lowest energy that is counted, as in the 2s bands of N, O and F, is left out, so its count can be short.", "Energies are from the Fermi level, and states are counted down to −12 eV. A shell may have gaps between its marks, so its centre is a mean and needn't be a level. Weight in a distant band can pull a mark far out, and the centre too.", "Densities of states are of both spins, and are converged to about 5%, except beside narrow peaks and in dips. Those at the Fermi level are averaged over about 0.1 eV, so beside a steep edge they take in its tail.", "The rest of the states lies in shells that aren't named, such as most elements' outer s, or in no orbital, as between the atoms. Most metals' empty p shells aren't projected on, so their neighbours' counts and shares take in part of that weight.", "These states are calculated without spin–orbit coupling, which would split Hf 5d and Ta 5d."], "values": {"filled_shells": {"Hf 5d": {"electrons_per_atom": 2.1, "centre_eV": -4.81, "lower_mark_eV": -7.3, "upper_mark_eV": -2.0}, "Ta 5d": {"electrons_per_atom": 2.7, "centre_eV": -5.59, "lower_mark_eV": -7.7, "upper_mark_eV": -2.3}, "N 2p": {"electrons_per_atom": 4.1, "centre_eV": -4.88, "lower_mark_eV": -7.4, "upper_mark_eV": -2.6}}, "states_at_the_fermi_level_per_eV_per_atom": 0.2, "mean_states_per_eV_per_atom_in_ranges_from_the_fermi_level": {"−1.5 to 0 eV": 0.07, "−0.3 to 0 eV": 0.11, "0 to 0.3 eV": 0.34, "0 to 1.5 eV": 0.34}, "shares_at_the_fermi_level_percent": {"Ta 5d": 67, "N 2p": 21, "Hf 5d": 6, "the rest": 7}, "states_at_the_fermi_level_per_eV_per_atom_of_its_element": {"Hf 5d": 0.12, "Ta 5d": 0.46, "N 2p": 0.071}}, "structure": {"cell": {"a": 8.54, "b": 3.076, "c": 8.709, "beta": 107.98}, "sites": [["Hf", "2e", 0.0503, 0.25, 0.1915], ["Ta", "2e", 0.1679, 0.25, 0.5817], ["Ta", "2e", 0.4325, 0.25, 0.326], ["Ta", "2e", 0.685, 0.25, 0.0159], ["N", "2e", 0.1241, 0.25, 0.9635], ["N", "2e", 0.3986, 0.25, 0.5633], ["N", "2e", 0.474, 0.25, 0.1098], ["N", "2e", 0.7342, 0.25, 0.7685], ["N", "2e", 0.8006, 0.25, 0.2555], ["N", "2e", 0.921, 0.25, 0.5921]], "relaxed_in": "r²SCAN", "starting_structure": "a calculated one from the Alexandria database"}, "ground_state": {"method": "r²SCAN", "program": "our DFT code", "energy_above_hull_meV_per_atom": 44, "magnetic_order": "none"}, "notes_on_the_results": {"notes": ["Within 1.5 eV of the Fermi level the density of states, per eV and atom and averaged over about 0.1 eV, is highest (0.50) at the upper end of that range. Within 1.5 eV of the Fermi level it is lowest (0.034) at −1.40 eV."]}, "run_times": {"this_property": ["Our DFT code, r²SCAN single point with density of states (20 atoms, 300 k-points, 1,344-point k-mesh for the density of states): 61 s on 16 vCPUs (AMD EPYC)."]}}